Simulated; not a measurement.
{"formula": "KNa2TlCl6", "space_group": "R3", "property": "effective masses", "method": {"name": "r²SCAN+rVV10 without spin–orbit coupling or phonons, as the bare bands' conductivity masses, averaged over each edge's carriers at 300 K", "program": "The DFT code and BoltzTraP2 26.3.1", "known_error": "We have no test on bands as narrow as its holes', whose masses depend strongly on the functional, and whose real carriers often hop as small polarons, while in our tests the electrons' masses of 12 semiconductors were 8% off HSE06's."}, "notes": ["A carrier's mass is the harmonic mean over directions.", "The distance to the next band is the least at one k-point, among the states within 0.1 eV of the edge.", "A density-of-states mass gives the effective density of states at 300 K, and can lie under the conductivity mass where a band isn't parabolic.", "Spin–orbit coupling on its heavy atoms can change the masses markedly.", "Coordinates of k are in the reciprocal axes of the conventional cell.", "The remaining notes are on the crystal's structure and ground state.", "The gap of a halide in r²SCAN+rVV10 is typically 25 to 35% too narrow, by our tests."], "caution": "Some of these results are doubtful; see the notes after them.", "values": {"electron_mass_mₑ": 1.6, "electron_masses_by_direction_mₑ": {"in the ab plane": 1.6, "along c": 1.8}, "electron_density_of_states_mass_mₑ": 1.4, "effective_density_of_conduction_states_at_300_K_per_cm3": 4e+19, "conduction_bottom_at": "Γ", "distance_to_the_next_conduction_band_eV": 3.92, "hole_mass_mₑ": 22, "hole_masses_by_direction_mₑ": {"in the ab plane": 18, "along c": 34}, "hole_density_of_states_mass_mₑ": 31, "effective_density_of_valence_states_at_300_K_per_cm3": 4.3e+21, "valence_top_at": "near k = (0, 0, 1.03)", "distance_to_the_next_valence_band_eV": 0.0}, "structure": {"cell": {"a": 7.011, "c": 19.037}, "sites": [["K", "3a", 0, 0, 0], ["Na", "3a", 0, 0, 0.1986], ["Na", "3a", 0, 0, 0.7131], ["Tl", "3a", 0, 0, 0.5194], ["Cl", "9b", 0.0233, 0.3447, 0.1142], ["Cl", "9b", 0.0722, 0.715, 0.274]], "relaxed_in": "r²SCAN+rVV10", "starting_structure": "a calculated one from the Alexandria database"}, "ground_state": {"method": "r²SCAN+rVV10", "program": "dft", "energy_above_hull_meV_per_atom": 25, "magnetic_order": "none"}, "notes_on_the_results": {"notes": ["HSE06 puts the valence top at zone-boundary point k = (0, 0, 1.5), so the holes' masses may differ from these."]}, "run_times": {"this_property": ["r²SCAN+rVV10 single point with band energies, 3 runs (10 atoms, 50 k-points): from 5 s (bands at 1 k-point) to 12 s (bands at 40 k-points) on 4 vCPUs (AMD EPYC), summing to 25 s.", "r²SCAN+rVV10 single point with band energies, 3 runs (10 atoms, 50 k-points): from 15 s (bands at 258 k-points) to 35 s (bands at 320 k-points) on 16 vCPUs (Intel Xeon), summing to 71 s.", "BoltzTraP2, band interpolation and Boltzmann transport (10 atoms, 11 bands, 291 irreducible k-points): 8 s on 4 vCPUs (AMD EPYC).", "Together these used 21 vCPU-minutes."]}}